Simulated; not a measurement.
{"formula": "Ca2B5O9Cl·H2O", "space_group": "P1", "property": "large polarons", "method": {"name": "r²SCAN, by Fröhlich's model and Feynman's solution of it, from the band masses, the Born charges and the vibrations at Γ", "program": "dft", "known_error": "In our tests on six simple semiconductors and halides, the electrons' coupling lay within 20% of the value that follows from measurements in five (listed by Devreese, arXiv:cond-mat/0004497) and was half of it in CuCl (whose measured phonon we took from memory), and holes, edges of d or f bands and compounds of Pb, Bi or Po weren't tested."}, "notes": ["Masses are in electron masses, at the polar phonons' energy from each band edge, and α is the Fröhlich coupling. The model leaves out short-range forces, which can trap a carrier whatever its α.", "Here k is in the reciprocal vectors of the cell that is given.", "The remaining notes are on the crystal's structure and ground state.", "The gap in r²SCAN is typically 20 to 30% too narrow, by our tests."], "caution": "Some of these results are doubtful; see the notes after them.", "structure": {"cell": {"a": 6.272, "b": 6.464, "c": 6.563, "alpha": 74.04, "beta": 61.78, "gamma": 61.38}, "sites": [["Ca", "1a", 0, 0, 0], ["Ca", "1a", 0.1036, 0.5505, 0.5541], ["H", "1a", 0.6847, 0.5184, 1.0169], ["H", "1a", 0.9235, 0.4782, 0.0678], ["B", "1a", 0.0353, 0.0987, 0.5284], ["B", "1a", 0.3916, 0.997, 0.1326], ["B", "1a", 0.5037, 0.8779, 0.463], ["B", "1a", 0.6225, 0.4296, 0.5481], ["B", "1a", 0.6338, 0.0219, 0.6832], ["O", "1a", 0.1344, 0.0335, 0.2903], ["O", "1a", 0.2446, 0.0572, 0.5883], ["O", "1a", 0.4299, 0.9968, 0.9114], ["O", "1a", 0.469, 0.6551, 0.4997], ["O", "1a", 0.5208, 0.2694, 0.5897], ["O", "1a", 0.5857, 0.9441, 0.205], ["O", "1a", 0.7011, 0.8544, 0.5295], ["O", "1a", 0.8682, 0.3576, 0.5415], ["O", "1a", 0.8796, 0.969, 0.7006], ["O", "1a", 0.8769, 0.4339, 0.9694], ["Cl", "1a", 0.2901, 0.5296, 0.0806]], "relaxed_in": "r²SCAN", "starting_structure": "a measured one from the Crystallography Open Database"}, "values": {"electron_frohlich_coupling": 3.04, "electron_polaron_binding_meV": 195, "electron_polaron_mass_m_e": 1.1, "hole_frohlich_coupling": null, "hole_polaron_binding_meV": null, "hole_polaron_mass_m_e": null, "mean_longitudinal_polar_phonon_meV": 61}, "ground_state": {"method": "r²SCAN", "program": "dft", "energy_above_hull_meV_per_atom": 0, "magnetic_order": "none"}, "notes_on_the_results": {"notes": ["ε∞ is 2.74 and ε₀ is 8.28, and 1/ε∞ − 1/ε₀, as a mean over directions, is 0.243. The longitudinal polar modes that screen most lie between 22 and 171 meV. One mean stands for them only roughly.", "Electrons, at Γ: the conductivity mass is 0.59, and α uses ⟨√m⟩² = 0.59. Summed over the polar modes, α is 3.04, and with a mean phonon of 61 meV the length √(ħ/2mω) is 10.2 Å. The polaron is bound by 195 meV, and its mass is 1.1.", "Holes, at the zone-boundary point k = (0.5, 0.5, 0.5): the conductivity mass is 4.5, and α uses ⟨√m⟩² = 6.5. Summed over the polar modes, α is 10.02, and with a mean phonon of 62 meV the length √(ħ/2mω) is 3.1 Å. The polaron is bound by 833 meV, and its mass is 4400. With the band's anisotropy, the coupling is taken to add to the polaron's mass as α = 15.68 would in a round band. By direction and band, the masses run from about 1.7 to 63 or more, so one mass stands for them only roughly. The polaron's binding and mass are unsure, since so strongly coupled a carrier may well trap itself and hop, which a large polaron's model doesn't describe. None of these numbers for the holes counts as a value, since in r²SCAN another valley at the zone-boundary point k = (0, 0.5, 0.5), or a flat stretch of the band, lies within 0.05 eV of their edge, and the model leaves that out."]}, "run_times": {"this_property": ["r²SCAN DFPT Γ-point phonons, permittivity and Born charges with their ground state (20 atoms, 4×4×4 k-mesh, further k-points of its own for the field's response): 59 s on 16 vCPUs (AMD EPYC).", "r²SCAN single point with band energies, 4 runs (20 atoms, 4×4×4 k-mesh): from 9 s (bands at 22 k-points) to 17 s (bands at 189 k-points) on 16 vCPUs (AMD EPYC), summing to 49 s.", "Together these used 29 vCPU-minutes."]}}